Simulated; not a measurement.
{"title": "The residual resistivity of Cu (fcc) with Sb on sites of Cu, 2.9 for each 100 of all its sites", "composition, at.%": {"Cu": 97.1, "Sb": 2.9}, "the perfect crystal": "Cu (fcc), Fm-3m (225)", "series": ["The residual resistivity of Cu (fcc) with Sb on sites of Cu", "The residual resistivity of Cu (fcc) with defects, about 3 for each 100 of all the crystal's sites", "The residual resistivity of metals with Sb on sites of the host, about 3 for each 100 of all the crystal's sites"], "method": "The Kubo–Greenwood formula, summed by our own script on the levels and velocities of plane-wave PAW DFT in VASP 6.6.1, in r²SCAN, PBEsol and LDA, all on structures that PBEsol relaxed at 400 eV on 2×2×2 k-points. Each method has one self-consistent run on each cell, on 8 other inequivalent k-points, at 400 eV, with a Gaussian smearing of 0.1 eV and the PBE PAW datasets Cu and Sb. The runs have no spin, and no moments were tried. A periodic cell conducts perfectly by itself, so each one's conductivity, as a mean over directions, was summed with an added scattering rate η of 0.1 to 0.5 eV (a Lorentzian's half width), and fitted to 1/(ρ + aη) + cη. The result is the cells' mean ρ, and the extrapolation is our own. The atoms are at rest, so it leaves out phonons, as well as grain boundaries, surfaces, spin–orbit coupling and localisation beyond the cell.", "structures found by": "Three supercells of different shapes each had 208 Cu sites. In each, 6 random Cu atoms were replaced by Sb. Each cell was shaken and relaxed on the learned potential PET-MAD, and PBEsol then relaxed its atoms and its cell. The disorder is frozen in, and wasn't annealed. We didn't calculate whether the crystal would hold so much, or would hold it in this form, so a real film may instead have other defects, clusters or a second phase.", "our tests": "We compared about 680 of our results with about 3 defects for each 100 sites, in PBEsol, with the dilute limit by another method and program, which they needn't match exactly. In hosts with ample carriers, about 530 defects with no spin gave a median of 0.99 times that limit, with four fifths between 0.78 and 1.22 times, and all between 0.3 and 2.5. Another 70 weak scatterers, whose limit is under 5 µΩ·cm, gave 0.8 to 2.3 times, and 34 that were run with spin 0.2 to 1.9. In semimetals and other hosts with few carriers, 46 gave 0.1 to 3.3 times. That leaves out the cases that we call unresolved and ten whose guests lay in another place, and no larger amount was compared. The functionals share these errors, so their spread is no bound on them.", "lab check": "This method narrowly passed its lab check on crystals. r²SCAN (or PBEsol, for three with moments) was off by a factor of 1.32 on average, where our limit for passing is 1.35, against the measured residual resistivities of 21 crystals with 2 to 26% of vacancies or solutes. It gave 0.6 to 1.3 times the measured value, but 3.5 times for one nitride whose perfect crystal is unstable. It put in the right order all ten pairs that differ only in amount, and whose measured values differ by over 20%. None had interstitials or exchanged atoms, and none was of NiAl, TiN, Ru, Mo, Rh or Ir.", "results": {"r²SCAN": {"the residual resistivity, in µΩ·cm": 11.3, "the same from each cell alone, µΩ·cm": [12.3, 10.6, 11.1], "the same from η of 0.2 to 0.6 eV, µΩ·cm": 12.2, "the same for the perfect crystal, which should give zero, µΩ·cm": 0.0, "states at the Fermi level, per eV and atom": 0.28, "the perfect crystal's states there": 0.29}, "PBEsol": {"the residual resistivity, in µΩ·cm": 11.0, "the same from each cell alone, µΩ·cm": [11.9, 10.4, 10.8], "the same from η of 0.2 to 0.6 eV, µΩ·cm": 11.8, "the same for the perfect crystal, which should give zero, µΩ·cm": 0.0, "states at the Fermi level, per eV and atom": 0.3, "the perfect crystal's states there": 0.31}, "LDA": {"the residual resistivity, in µΩ·cm": 11.0, "the same from each cell alone, µΩ·cm": [11.7, 10.4, 10.8], "the same from η of 0.2 to 0.6 eV, µΩ·cm": 11.8, "the same for the perfect crystal, which should give zero, µΩ·cm": 0.0, "states at the Fermi level, per eV and atom": 0.29, "the perfect crystal's states there": 0.31}}, "the methods' range, as % of their mean": 3, "the resistivity over the number of defects for each 100 of all the sites, µΩ·cm": {"r²SCAN": 3.9, "PBEsol": 3.8, "LDA": 3.8}, "each element's rough share of the states at the Fermi level within the atoms' spheres, in r²SCAN, %": {"Cu": 98, "Sb": 2}, "the relaxed cells, in PBEsol": {"density, g/cm³": 9.31, "the perfect crystal's density, g/cm³": 9.37, "swelling over the perfect crystal with as many sites, % by volume (unsure by 0.5 points or more)": 3.3, "the largest principal strain of any cell against the perfect crystal, at equal volumes, % (unsure by up to 2 points)": 0.2, "rms move of the atoms from their sites, Å": 0.08, "shortest and typical distance from an atom of the first element to the nearest of the second, Å": {"Sb–Sb": [2.97, 4.01], "Sb–Cu": [2.51, 2.57], "Cu–Cu": [2.4, 2.49]}}, "the first cell": {"vectors, Å": [[3.601, -8.981, 8.985], [3.602, -7.193, -10.792], [12.59, 5.385, 0.001]], "atoms, Å": [["Cu", 16.2, -3.54, -8.95], ["Cu", 16.23, -5.44, -7.09], ["Cu", 16.18, -7.22, -5.36], ["Cu", 14.42, -10.74, -3.59], ["Cu", 16.21, -8.97, -3.58], ["Cu", 17.98, -7.18, -3.58], ["Cu", 14.46, -12.45, -1.75], ["Cu", 16.23, -10.72, -1.79], ["Cu", 18.0, -8.94, -1.78], ["Cu", 10.85, -5.36, -8.93], ["Cu", 12.57, -3.51, -8.96], ["Cu", 14.4, -1.75, -8.96], ["Cu", 9.08, -9.02, -7.11], ["Cu", 10.82, -7.22, -7.13], ["Cu", 12.55, -5.41, -7.08], ["Cu", 14.38, -3.56, -7.12], ["Cu", 9.0, -10.81, -5.39], ["Cu", 10.81, -9.02, -5.35], ["Cu", 12.59, -7.23, -5.34], ["Cu", 14.39, -5.42, -5.35], ["Cu", 16.18, -3.62, -5.35], ["Cu", 8.98, -12.54, -3.61], ["Cu", 10.78, -10.78, -3.59], ["Cu", 12.6, -9.01, -3.57], ["Cu", 14.39, -7.21, -3.58], ["Cu", 16.18, -5.41, -3.58], ["Cu", 8.85, -14.22, -1.78], ["Cu", 10.79, -12.54, -1.78], ["Cu", 12.6, -10.76, -1.78], ["Cu", 14.4, -8.98, -1.79], ["Cu", 16.2, -7.18, -1.79], ["Cu", 14.41, -10.72, 0.02], ["Cu", 16.2, -8.95, 0.0], ["Cu", 17.98, -7.15, 0.02], ["Cu", 5.33, -7.11, -8.93], ["Cu", 7.23, -5.24, -8.85], ["Cu", 9.04, -3.52, -8.93], ["Cu", 5.33, -9.01, -7.1], ["Cu", 7.22, -7.16, -7.14], ["Cu", 9.05, -5.38, -7.16], ["Cu", 10.81, -3.58, -7.16], ["Cu", 12.59, -1.78, -7.18], ["Cu", 14.37, 0.02, -7.19], ["Cu", 5.39, -10.81, -5.35], ["Cu", 7.21, -9.01, -5.38], ["Cu", 9.02, -7.21, -5.37], ["Cu", 10.79, -5.42, -5.36], ["Cu", 12.58, -3.61, -5.37], ["Cu", 14.37, -1.86, -5.42], ["Cu", 7.2, -10.78, -3.6], ["Cu", 9.0, -9.01, -3.6], ["Cu", 10.8, -7.22, -3.58], ["Cu", 12.59, -5.42, -3.59], ["Cu", 14.38, -3.63, -3.59], ["Cu", 7.15, -12.51, -1.78], ["Cu", 9.0, -10.78, -1.79], ["Cu", 10.8, -9.0, -1.79], ["Cu", 12.59, -7.2, -1.8], ["Cu", 14.39, -5.4, -1.8], ["Cu", 16.2, -3.61, -1.8], ["Cu", 7.17, -14.31, 0.04], ["Cu", 8.99, -12.52, 0.03], ["Cu", 10.81, -10.77, 0.01], ["Cu", 12.59, -8.98, -0.01], ["Cu", 14.38, -7.18, -0.02], ["Cu", 16.18, -5.38, -0.01], ["Cu", 12.63, -10.75, 1.79], ["Cu", 14.39, -8.96, 1.76], ["Cu", 16.17, -7.16, 1.76], ["Cu", 3.59, -7.18, -7.17], ["Cu", 5.41, -5.37, -7.18], ["Cu", 7.24, -3.54, -7.16], ["Cu", 5.42, -7.2, -5.39], ["Cu", 7.23, -5.4, -5.41], ["Cu", 9.02, -3.61, -5.4], ["Cu", 10.79, -1.81, -5.41], ["Cu", 12.51, 0.01, -5.46], ["Cu", 5.42, -9.01, -3.6], ["Cu", 7.22, -7.23, -3.61], ["Cu", 9.0, -5.43, -3.6], ["Cu", 10.77, -3.64, -3.6], ["Cu", 12.51, -1.89, -3.59], ["Cu", 5.39, -10.76, -1.79], ["Cu", 7.21, -9.0, -1.8], ["Cu", 9.01, -7.23, -1.8], ["Cu", 10.79, -5.43, -1.8], ["Cu", 12.57, -3.64, -1.8], ["Cu", 14.37, -1.89, -1.76], ["Cu", 7.2, -10.75, 0.01], ["Cu", 9.01, -8.99, 0.0], ["Cu", 10.8, -7.2, -0.01], ["Cu", 12.58, -5.4, -0.01], ["Cu", 14.38, -3.62, -0.01], ["Cu", 7.2, -12.55, 1.8], ["Cu", 9.01, -10.75, 1.8], ["Cu", 10.82, -8.98, 1.78], ["Cu", 12.6, -7.17, 1.77], ["Cu", 14.38, -5.37, 1.76], ["Cu", 16.18, -3.58, 1.77], ["Cu", 12.63, -8.97, 3.55], ["Cu", 14.38, -7.16, 3.53], ["Cu", 16.15, -5.36, 3.53], ["Cu", 3.65, -5.42, -5.48], ["Cu", 5.46, -3.6, -5.45], ["Cu", 7.25, -1.79, -5.44], ["Cu", 3.66, -7.25, -3.6], ["Cu", 5.46, -5.44, -3.63], ["Cu", 7.24, -3.64, -3.64], ["Cu", 9.02, -1.83, -3.63], ["Cu", 10.77, -0.02, -3.63], ["Cu", 12.49, 1.86, -3.64], ["Cu", 5.43, -7.23, -1.81], ["Cu", 7.24, -5.46, -1.82], ["Cu", 8.99, -3.65, -1.82], ["Cu", 10.76, -1.88, -1.81], ["Cu", 12.47, -0.07, -1.76], ["Cu", 5.4, -8.98, 0.0], ["Cu", 7.22, -7.22, 0.0], ["Cu", 9.02, -5.44, -0.01], ["Cu", 10.77, -3.64, -0.01], ["Cu", 12.56, -1.86, -0.01], ["Cu", 14.36, -0.08, 0.0], ["Cu", 5.39, -10.74, 1.77], ["Cu", 7.21, -8.97, 1.79], ["Cu", 9.02, -7.2, 1.79], ["Cu", 10.8, -5.39, 1.78], ["Cu", 12.58, -3.6, 1.78], ["Cu", 14.39, -1.83, 1.78], ["Cu", 7.2, -10.76, 3.55], ["Cu", 9.02, -8.97, 3.55], ["Cu", 10.83, -7.17, 3.55], ["Cu", 12.6, -5.36, 3.55], ["Cu", 14.38, -3.57, 3.56], ["Cu", 12.67, -7.16, 5.3], ["Cu", 14.38, -5.34, 5.35], ["Cu", 16.15, -3.55, 5.35], ["Cu", 17.95, -7.12, 3.51], ["Cu", 3.69, -3.67, -3.78], ["Cu", 5.5, -1.82, -3.72], ["Cu", 7.26, -0.04, -3.69], ["Cu", 3.66, -5.46, -1.79], ["Cu", 5.51, -3.71, -1.83], ["Cu", 7.25, -1.85, -1.84], ["Cu", 9.06, -0.07, -1.83], ["Cu", 10.78, 1.8, -1.82], ["Cu", 12.52, 3.63, -1.82], ["Cu", 3.6, -7.21, -0.01], ["Cu", 5.44, -5.46, -0.01], ["Cu", 7.25, -3.68, -0.01], ["Cu", 8.98, -1.86, 0.0], ["Cu", 10.74, -0.11, -0.02], ["Cu", 12.55, 1.74, -0.03], ["Cu", 5.4, -7.19, 1.78], ["Cu", 7.24, -5.44, 1.79], ["Cu", 8.99, -3.63, 1.8], ["Cu", 10.76, -1.85, 1.8], ["Cu", 12.6, -0.13, 1.8], ["Cu", 5.38, -8.96, 3.55], ["Cu", 7.19, -7.17, 3.56], ["Cu", 9.02, -5.38, 3.57], ["Cu", 10.79, -3.58, 3.58], ["Cu", 12.58, -1.82, 3.61], ["Cu", 14.36, -0.05, 3.62], ["Cu", 5.29, -10.74, 5.29], ["Cu", 7.18, -8.92, 5.3], ["Cu", 8.97, -7.16, 5.28], ["Cu", 10.82, -5.3, 5.32], ["Cu", 12.6, -3.56, 5.38], ["Cu", 14.38, -1.79, 5.39], ["Cu", 12.68, -5.28, 7.18], ["Cu", 14.41, -3.53, 7.18], ["Cu", 14.24, 1.75, -1.75], ["Cu", 5.44, -0.05, -1.91], ["Cu", 3.6, -3.75, -0.01], ["Cu", 5.53, -1.88, -0.02], ["Cu", 7.23, -0.06, 0.03], ["Cu", 9.0, 1.81, 0.01], ["Cu", 10.79, 3.67, -0.02], ["Cu", 3.59, -5.45, 1.8], ["Cu", 5.48, -3.72, 1.79], ["Cu", 7.21, -1.85, 1.82], ["Cu", 8.93, -0.08, 1.83], ["Cu", 3.58, -7.18, 3.58], ["Cu", 5.4, -5.41, 3.59], ["Cu", 7.21, -3.62, 3.59], ["Cu", 8.98, -1.83, 3.62], ["Cu", 10.77, -0.1, 3.68], ["Cu", 5.37, -7.16, 5.35], ["Cu", 7.2, -5.34, 5.34], ["Cu", 9.0, -3.58, 5.39], ["Cu", 10.79, -1.82, 5.42], ["Cu", 5.29, -8.9, 7.13], ["Cu", 7.18, -7.03, 7.04], ["Cu", 8.97, -5.28, 7.18], ["Cu", 1.65, -1.81, 0.0], ["Cu", 5.5, 1.99, 0.11], ["Cu", 1.71, -3.71, 1.8], ["Cu", 5.51, 0.04, 1.86], ["Cu", 3.58, -3.73, 3.71], ["Cu", 3.58, -5.42, 5.42], ["Cu", 3.57, -7.14, 7.19], ["Cu", 19.76, -10.73, -1.79], ["Sb", 14.35, -0.02, -3.61], ["Sb", 10.82, -7.14, 7.14], ["Sb", 3.58, -1.96, -1.94], ["Sb", 10.79, 1.77, 1.86], ["Sb", 3.6, 0.35, -0.01], ["Sb", 3.61, -1.94, 1.91]]}, "run_times": ["relaxations with the learned potential PET-MAD, and not DFT, 4 runs (208 atoms): 42 to 83 s each on 4 vCPUs (AMD EPYC).", "PBEsol relaxation, in VASP, 4 runs (208 atoms): 903 to 5,424 s each on 32 vCPUs (AMD EPYC, Intel Xeon).", "r²SCAN single point with optical matrix elements, in VASP, 6 runs (208 atoms): 2,275 to 4,808 s each on 32 vCPUs (AMD EPYC, Intel Xeon).", "PBEsol single point with optical matrix elements, in VASP, 6 runs (208 atoms): 1,975 to 5,805 s each on 32 vCPUs (AMD EPYC, Intel Xeon).", "LDA single point with optical matrix elements, in VASP, 6 runs (208 atoms): 2,284 to 3,772 s each on 32 vCPUs (AMD EPYC, Intel Xeon)."]}